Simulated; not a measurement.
{"formula": "CsCuPuTe3", "space_group": "Cmcm", "property": "effective masses", "method": {"name": "r²SCAN+rVV10 without spin–orbit coupling or phonons, as the bare bands' conductivity masses, averaged over each edge's carriers at 300 K", "program": "The DFT code and BoltzTraP2 26.3.1", "known_error": "We have no test on magnets or on bands as narrow as its electrons', whose masses depend strongly on the functional, and whose real carriers often hop as small polarons."}, "notes": ["A carrier's mass is the harmonic mean over directions.", "The distance to the next band is the least at one k-point, among the states within 0.1 eV of the edge.", "The moments are held in their order, which a real crystal may have lost at 300 K. Another order, even of nearly the same energy, can halve or double a heavy mass.", "Values are capped at 50 mₑ. A heavier mass is only rough, and the interpolation's noise can make it far too light.", "In reality an actinide's 5f bands are much changed by spin–orbit coupling and by correlation, which are left out, so the figures for any edge that is made of them are only a rough guide.", "The remaining notes are on the crystal's structure and ground state.", "A partly filled 5f shell has several states in r²SCAN, and a calculation can end in one that is up to 0.1 eV per atom above the lowest, with another gap and another ranking of the magnetic orders.", "The ground state's band edges weren't searched for again with spin–orbit coupling, so its gap with that may be too wide. The ground state's two gaps alone don't show whether spin–orbit coupling has inverted the bands.", "r²SCAN+rVV10 can choose the wrong magnetic order, or give one to a crystal that really has none."], "caution": "Some of these results are doubtful; see the notes after them.", "values": {"electron_mass_mₑ": 7.4, "electron_masses_by_direction_mₑ": {"along a": 3.7, "along c": 7.5, "along b": "over 50"}, "electron_density_of_states_mass_mₑ": 10, "effective_density_of_conduction_states_at_300_K_per_cm3": 8e+20, "distance_to_the_next_conduction_band_of_its_spin_eV": 0.0, "hole_mass_mₑ": 1.9, "hole_masses_by_direction_mₑ": {"along c": 1.2, "along a": 1.4, "along b": "over 50"}, "hole_density_of_states_mass_mₑ": 4.1, "effective_density_of_valence_states_at_300_K_per_cm3": 2e+20, "distance_to_the_next_valence_band_of_its_spin_eV": 0.0}, "structure": {"cell": {"a": 4.388, "b": 16.599, "c": 11.419}, "sites": [["Cs", "4c", 0, 0.2574, 0.25], ["Cu", "4c", 0, 0.5346, 0.25], ["Pu", "4a", 0, 0, 0], ["Te", "4c", 0, 0.9425, 0.25], ["Te", "8f", 0, 0.3788, 0.5603]], "relaxed_in": "r²SCAN+rVV10", "starting_structure": "a calculated one from the Alexandria database"}, "ground_state": {"method": "r²SCAN+rVV10", "program": "dft", "energy_above_hull_meV_per_atom": 0, "magnetic_order": "antiferromagnetic"}, "notes_on_the_results": {"notes": ["Electrons: 3.66 mₑ along a, 7.47 along c and over 2400 along b, with a harmonic mean of 7.37. Their density-of-states mass, with all bands and valleys, is 10.1 mₑ. At the edge's own wavevector, the next band of its spin lies 0.01 eV higher. Among the states within 0.1 eV of the edge, that vertical distance falls to zero.", "Holes: 1.19 mₑ along c, 1.41 along a and 540 along b, with a harmonic mean of 1.93. Their density-of-states mass, with all bands and valleys, is 4.05 mₑ. At the edge's own wavevector, the next band of its spin lies 0.01 eV lower. Among the states within 0.1 eV of the edge, that vertical distance falls to zero.", "HSE06 leaves no gap, so the real crystal may be a semimetal without these band edges.", "The magnetic cell is twice as large as the crystal's primitive cell. That folds the bands, so the next band can be the same one, brought from another wavevector.", "The remaining notes are on the crystal's structure and ground state.", "The ground state's moments on plutonium are the spins alone, without the orbital moments that spin–orbit coupling brings. The real moments on plutonium, and their order, may be quite different, or they may vanish.", "In r²SCAN+rVV10, a gap as narrow as this crystal's is often half the real one, or less."]}, "run_times": {"this_property": ["r²SCAN+rVV10 single point with band energies, 9 runs (24 atoms, 60 k-points, spin-polarised): from 88 s (bands at 2 k-points) to 12 min (bands at 160 k-points) on 16 vCPUs, summing to 71 min.", "BoltzTraP2, band interpolation and Boltzmann transport (24 atoms, 32 bands, 574 irreducible k-points): 11 s on 4 vCPUs (AMD EPYC).", "Together these used 19 vCPU-hours."]}}